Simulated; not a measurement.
{"formula": "HfTi4N4", "space_group": "I4/m", "property": "surface energy and work function", "of": {"face": "(1 0 1)", "termination": "Ti, with N at 0.32 Å and Ti at 0.75 Å beneath it as cut"}, "method": {"name": "r²SCAN on a slab", "program": "dft", "known_error": "In our r²SCAN tests, work functions were 0.2 eV too low on average and up to 0.7 (37 faces of 16 crystals), and five elements' mean surface energies within 21% of measurement; compounds' are untested."}, "notes": ["The surface stress is rough: in our test on one face of a metal, it went from 0.8 to 1.9 N/m with the mesh and the thickness.", "The cut breaks 32.8 Ti–Ti (2.92 to 3.22 Å), 21.9 Ti–N (2.11 to 2.14 Å) and 14.6 Hf–Ti (3.10 Å) bonds per nm², for the two new faces together.", "The slab is bare and stoichiometric. A learned potential (PET-OMat) chose its cut and starting positions, from which r²SCAN relaxed it. A reconstruction may have been missed, and no other thickness was tried.", "The values leave out spin–orbit coupling."], "values": {"surface_energy_J_per_m2": 2.47, "work_function_eV": 3.34, "tensile_surface_stress_averaged_over_directions_N_per_m": 0.4, "outer_atoms_move_out_from_slab_middle_A": {"Ti": -0.21}}, "structure": {"cell": {"a": 6.834, "c": 4.221}, "sites": [["Hf", "2a", 0, 0, 0], ["Ti", "8h", 0.1849, 0.3932, 0], ["N", "8h", 0.1027, 0.695, 0]], "relaxed_in": "r²SCAN", "starting_structure": "a calculated one from the Alexandria database", "slab": {"atoms": 27, "thickness_A": 10.8, "surface_cell": {"a": 5.27, "b": 5.27, "gamma": 80.8}}}, "ground_state": {"method": "r²SCAN", "program": "dft", "energy_above_hull_meV_per_atom": 47, "magnetic_order": "none"}, "run_times": {"this_property": ["The learned potential PET-OMat, first guess at the structure, which DFT may not use (9 atoms): 8 s on 4 vCPUs (Intel Xeon).", "The learned potential PET-OMat, screening and relaxations of candidate slabs, 3 runs (at most 112 atoms): from 33 s (1 face) to 1.9 min (14 faces) on 16 vCPUs, summing to 3.0 min.", "r²SCAN relaxation in a fixed cell (45 atoms, 36 k-points, cell with vacuum, 6 steps): 2.6 min on 4 vCPUs (Intel Xeon 6975P-C).", "r²SCAN single point, 2 runs: 1.8 min (45 atoms, 64 k-points, cell with vacuum) and 2.3 min (9 atoms, 1,984 k-points) on 4 vCPUs.", "r²SCAN relaxation in a fixed cell, 2 runs (27 atoms, cell with vacuum): 36 s (49 k-points, 6 steps) and 49 s (81 k-points, 5 steps) on 16 vCPUs (AMD EPYC).", "r²SCAN single point, 4 runs: from 31 s (9 atoms, 2,299 k-points) to 48 s (27 atoms, 121 k-points, cell with vacuum) on 16 vCPUs (AMD EPYC), summing to 2.7 min.", "Together these used 2.4 vCPU-hours.", "These runs were for 3 cuts of its faces together."]}}